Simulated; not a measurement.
{"material": "HfO2 with Al on 3.12% of the cation sites, Gd on 3.12% of the cation sites and compensating vacancies on 1.56% of the O sites, stress-free", "series": ["HfO2 with 1 X on cation sites, 1 Gd on cation sites and 1 anion vacancy, in a cell of 32 formula units, stress-free: the element X changes", "HfO2 with 1 Al on cation sites, 1 X on cation sites and 1 anion vacancy, in a cell of 32 formula units, stress-free: the element X changes", "Fluorite oxides with 1 Al on cation sites, 1 Gd on cation sites and 1 anion vacancy, in a cell of 32 formula units, stress-free: the host changes", "HfO2 with n Al on cation sites, n Gd on cation sites and n anion vacancies, in a cell of 32 formula units, stress-free: the number n changes"], "method": "Plane-wave PAW DFT in our DFT code, with static nuclei, in a neutral periodic cell of 32 formula units, Hf30AlGdO63. Structures were searched with the learned potential PET-MAD, which also proposed the steps, and relaxed on r²SCAN+rVV10's forces at the k-point (¼, ¼, ¼). Values in r²SCAN, PBEsol and LDA are each relaxed again in that functional, on its own lattice, and HSE06's are single points on the r²SCAN+rVV10 structures. Energies, gaps and charges are taken on four k-points that include Γ, after a search for lower electronic states, which also tries spin in the main method, and in the others if the gap is narrow. A gap is between the last filled and the first empty level there, a defect's included. The smooth cutoff is centred at 570 eV, or 510 eV in HSE06. The cell's edges are free and its angles held. The polar phase's long axis is a, its polar and spacer layers alternate along b, and its polar axis is c. Space groups are those of the pure oxides. The starting state was tested for a plateau by relaxing its atoms further, towards 0.001 eV/Å, and then its cell if they moved, and any fall of over 0.5 meV per formula unit was kept. The reversed states and any minimum on a route weren't tested so. The cations are in one fixed quasi-random arrangement. The 4f shell of Gd is held in the core. Coordinations are Hoppe's effective ones, with their weighted bond lengths. The dopants' and vacancies' sites aren't searched again in the reversed state, so it can differ in energy. Uniform reversal is a climbing elastic band on which the rows of anions along c are held in step, as is the ions' net shift along a and b. The atoms are otherwise free. A barrier is its top over the starting state. That top wasn't tested for a second unstable direction, so a lower way may lie beside it. The polarisation is half the charge that a reversal moves along c, by Berry phases. Those phases, and the images' and the reversed state's energies, are at (¼, ¼, ¼). The steepest slope is the field along c at which the band's own path would run downhill throughout. Nothing is relaxed in a field, so it only estimates the intrinsic coercive field. Real films switch by nuclei and moving walls, at lower fields. The free path holds no atoms, and its barrier depends on the cell's size. It was searched with PET-MAD, on which its way between the saddles rests. The other methods have only the saddle that is highest in the main one.", "known_errors": ["The checks against measurements give mean differences, for r²SCAN+rVV10 unless another method is named. Our marks were set beforehand. A value's is in brackets, and changes between compositions or stresses have to be within 50% of their size, with 80% going the right way.", "The polarisation by the tetragonal route, against spontaneous ones inferred from Y-doped HfO2 films: 12% off on 3 values (mark 20%). This met our marks.", "That polarisation, against √3 times the remanent one of (111) HfO2 films with Ce, Y or Zr: 2.1 times as large on 5 values (mark 20%); the changes are 46% off; 2 of 2 go the right way. This missed our marks. A remanent value counts only the part of a film that is polar and switches.", "The steepest slope of a uniform reversal's energy against its polarisation, on the route where it's least, against the coercive fields along c of (111) HfO2 films with Ce, Y or Zr: 7.7 times as large on 5 values (mark 50%). This missed our marks. Films switch by nuclei and moving walls.", "Barriers have no measured values. Other dopants weren't checked, nor the effects of vacancies or strain.", "VASP's r²SCAN+rVV10 differs by 4% on 22 barriers (of 74 meV per formula unit on average).", "In undoped crystals, on 24 barriers (of 106 meV per formula unit on average), the differences from the RPA are 5% for r²SCAN+rVV10, 7% for r²SCAN, 5% for PBEsol, 9% for LDA and 12% for HSE06.", "The free path is searched twice, the second time harder, and the lower sound one is kept. ", "Our DFT code warns that the Berry phases' mesh is coarse, but 2×2×4 k-points changed 15 polarisations by 0.3% at most.", "Another quasi-random arrangement of the dopants changed 48 uniform barriers by 11% on average, and 37 meV per formula unit at most."], "starting_state": {"r²SCAN+rVV10": {"a_b_c_A": [5.24, 5.029, 5.064], "volume_per_cation_site_A3": 33.37, "by_element": {"Al": {"coordination": 4.9, "bond_A": 1.882, "bader_charge_e": 2.58}, "Hf": {"coordination": 6.6, "bond_A": 2.126, "bader_charge_e": 2.73}, "Gd": {"coordination": 6.8, "bond_A": 2.285, "bader_charge_e": 2.21}, "O": {"coordination": 3.3, "bond_A": 2.119, "bader_charge_e": -1.38}}, "mean_anion_shifts_from_fluorite_A": {"tetragonal_along_a": 0.35, "polar_along_c": 0.256, "antipolar_along_c": 0.267}}, "gap_eV": {"r²SCAN+rVV10": 4.22, "HSE06": 5.4}}, "uniform_reversal": {"by the tetragonal structure": {"motion": "The threefold oxygens go back through their fluorite sites, and the same layers end polar.", "barrier_meV_per_formula_unit": {"r²SCAN+rVV10": 56.9, "r²SCAN": 53.0, "PBEsol": 54.2, "LDA": 56.6, "HSE06": 50.1}, "polarisation_uC_per_cm2": {"r²SCAN+rVV10": 47.9, "r²SCAN": 45.8, "PBEsol": 48.3, "LDA": 50.8}, "steepest_slope_as_a_field_there_and_back_MV_per_cm": {"r²SCAN+rVV10": [18.9, 14.8], "r²SCAN": [18.3, 13.1], "PBEsol": [17.9, 14.1], "LDA": [18.7, 15.9]}, "reversed_state's_energy_meV_per_formula_unit": {"r²SCAN+rVV10": 8.3, "r²SCAN": 10.6, "PBEsol": 7.2, "LDA": 5.7}, "r²SCAN+rVV10": {"tetragonal_minimum": "a distorted one, in which only 46% of the Hf and Zr that could have eight bonds keep them", "anions'_mean_travel_against_the_cations_A": 0.522, "effective_charge_of_an_anion_over_that_travel_e": -1.94, "images": {"charge_switched_uC_per_cm2": [0.0, 6.0, 13.4, 22.6, 29.9, 37.5, 45.0, 53.5, 62.2, 70.2, 81.0, 89.5, 95.8], "energy_meV_per_formula_unit": [0.0, 12.6, 41.0, 56.1, 49.5, 34.5, 24.2, 34.5, 50.3, 56.9, 45.7, 20.2, 8.3], "largest_force_left_eV_per_A": 0.08}}, "top": {"r²SCAN+rVV10": {"a_b_c_A": [5.219, 5.071, 5.075], "volume_per_cation_site_A3": 33.58, "by_element": {"Al": {"coordination": 4.0, "bond_A": 1.783, "bader_charge_e": 2.57}, "Hf": {"coordination": 6.2, "bond_A": 2.117, "bader_charge_e": 2.73}, "Gd": {"coordination": 7.3, "bond_A": 2.324, "bader_charge_e": 2.22}, "O": {"coordination": 3.1, "bond_A": 2.105, "bader_charge_e": -1.38}}, "mean_anion_shifts_from_fluorite_A": {"tetragonal_along_a": 0.297, "polar_along_c": -0.122, "antipolar_along_c": -0.099}}, "gap_eV": {"r²SCAN+rVV10": 4.75, "HSE06": 5.91}}}, "with the layers changing roles": {"motion": "The spacer layers turn polar as the polar ones turn into spacers. Halfway is the Pbcn structure, or the tetragonal one where the antipolar shift vanishes.", "barrier_meV_per_formula_unit": {"r²SCAN+rVV10": 82.5, "r²SCAN": 58.5, "PBEsol": 80.2, "HSE06": 47.3}, "HSE06_along_the_band": {"about": "The r²SCAN+rVV10 top is image 8, where the start is 0. HSE06 was run on each inner image whose r²SCAN+rVV10 energy over the start is positive and exceeds 80% of HSE06's at that top, and its highest counts as its top. Its own path wasn't relaxed.", "energy_by_image_meV_per_formula_unit": {"2": 26.3, "3": 39.5, "4": 35.7, "5": 20.0, "6": 8.7, "7": 23.9, "8": 42.5, "9": 47.3, "10": 39.1}}, "another_way": "In r²SCAN+rVV10 this band keeps an antipolar shift halfway, as the Pbcn structure does. A second band to the same state, begun by the tetragonal structure, has a barrier of 55.2 meV per formula unit. So this route's other values aren't for the lowest way to that state.", "polarisation_uC_per_cm2": {"r²SCAN+rVV10": 47.6, "r²SCAN": 45.1, "PBEsol": 47.9, "LDA": 50.7}, "steepest_slope_as_a_field_there_and_back_MV_per_cm": {"r²SCAN+rVV10": [15.5, 12.1], "r²SCAN": [17.3, 11.2], "PBEsol": [14.9, 11.4]}, "reversed_state's_energy_meV_per_formula_unit": {"r²SCAN+rVV10": 20.8, "r²SCAN": 20.8, "PBEsol": 21.1, "LDA": 22.5}, "no_field": "In LDA the band takes another way, or is too irregular for one.", "antipolar_shift_near_halfway_A": {"r²SCAN+rVV10": 0.38, "r²SCAN": 0.39, "PBEsol": 0.38, "LDA": 0.01}, "r²SCAN+rVV10": {"anions'_mean_travel_against_the_cations_A": 0.52, "effective_charge_of_an_anion_over_that_travel_e": -1.93, "images": {"charge_switched_uC_per_cm2": [0.0, 9.6, 19.9, 29.3, 37.2, 43.4, 47.7, 51.3, 58.2, 65.7, 75.0, 85.7, 95.1], "energy_meV_per_formula_unit": [0.0, 14.2, 46.2, 71.4, 79.2, 74.3, 70.3, 76.4, 82.6, 76.7, 57.4, 31.6, 20.8], "largest_force_left_eV_per_A": 0.07}}, "top": {"r²SCAN+rVV10": {"a_b_c_A": [5.509, 5.003, 5.128], "volume_per_cation_site_A3": 35.33, "by_element": {"Al": {"coordination": 4.7, "bond_A": 1.865, "bader_charge_e": 2.58}, "Hf": {"coordination": 5.7, "bond_A": 2.082, "bader_charge_e": 2.73}, "Gd": {"coordination": 6.2, "bond_A": 2.275, "bader_charge_e": 2.22}, "O": {"coordination": 2.9, "bond_A": 2.078, "bader_charge_e": -1.38}}, "mean_anion_shifts_from_fluorite_A": {"tetragonal_along_a": 0.477, "polar_along_c": -0.071, "antipolar_along_c": 0.306}}, "gap_eV": {"r²SCAN+rVV10": 4.28, "HSE06": 5.48}}}, "across the cation planes": {"motion": "The threefold oxygens go on through a plane of cations, by the Pbcm structure. That moves charge the opposite way to the other two routes.", "barrier_meV_per_formula_unit": {"r²SCAN+rVV10": 145.9, "r²SCAN": 159.3, "PBEsol": 146.3, "LDA": 141.5, "HSE06": 174.9}, "polarisation_uC_per_cm2": {"r²SCAN+rVV10": 70.3, "r²SCAN": 71.8, "PBEsol": 69.9, "LDA": 69.4}, "steepest_slope_as_a_field_there_and_back_MV_per_cm": {"r²SCAN+rVV10": [15.5, 15.2], "r²SCAN": [16.3, 15.9], "PBEsol": [16.1, 16.0], "LDA": [16.7, 16.2]}, "reversed_state's_energy_meV_per_formula_unit": {"r²SCAN+rVV10": -1.1, "r²SCAN": -1.2, "PBEsol": -1.0, "LDA": -1.0}, "r²SCAN+rVV10": {"anions'_mean_travel_against_the_cations_A": 0.735, "effective_charge_of_an_anion_over_that_travel_e": -2.02, "images": {"charge_switched_uC_per_cm2": [0.0, 8.1, 18.5, 33.1, 50.1, 68.8, 89.2, 107.2, 121.5, 132.2, 140.6], "energy_meV_per_formula_unit": [0.0, 12.2, 35.1, 79.7, 126.5, 145.8, 125.6, 81.1, 36.1, 11.0, -1.1], "largest_force_left_eV_per_A": 0.08}}, "top": {"r²SCAN+rVV10": {"a_b_c_A": [5.239, 4.985, 4.987], "volume_per_cation_site_A3": 32.56, "by_element": {"Al": {"coordination": 4.9, "bond_A": 1.871, "bader_charge_e": 2.59}, "Hf": {"coordination": 6.2, "bond_A": 2.115, "bader_charge_e": 2.71}, "Gd": {"coordination": 6.8, "bond_A": 2.303, "bader_charge_e": 2.19}, "O": {"coordination": 3.1, "bond_A": 2.098, "bader_charge_e": -1.37}}, "mean_anion_shifts_from_fluorite_A": {"tetragonal_along_a": 0.348, "polar_along_c": 0.607, "antipolar_along_c": 0.608}}, "gap_eV": {"r²SCAN+rVV10": 4.14, "HSE06": 5.24}}}}, "easiest_uniform_route": {"r²SCAN+rVV10": "with the layers changing roles or by the tetragonal structure (within 2 meV)", "note": "r²SCAN+rVV10 counts the second band with the layers changing roles. The other methods have only the first bands."}, "lowest_free_path_found": {"search": "PET-MAD relaxed 14 paths, towards 3 reversed states. The one that was kept, by its r²SCAN+rVV10 top, began as the route by the tetragonal structure, taken as a moving front. It has 2 high summits in PET-MAD, of which r²SCAN+rVV10 refined 2. No path began from the second, lower band with the layers changing roles, which might have led to a lower one.", "barrier_meV_per_formula_unit": {"r²SCAN+rVV10": 44.0, "r²SCAN": 42.4, "PBEsol": 41.6, "HSE06": 38.4}, "r²SCAN+rVV10": {"barrier_eV_per_cell": 1.41, "barrier_over_the_lowest_uniform_one": 0.8, "rows_of_oxygen_at_the_top": {"under a fifth of the way": 3, "on their way": 5, "over four fifths of the way": 0}}, "top": {"r²SCAN+rVV10": {"a_b_c_A": [5.209, 5.066, 5.073], "volume_per_cation_site_A3": 33.47, "by_element": {"Al": {"coordination": 4.0, "bond_A": 1.783, "bader_charge_e": 2.57}, "Hf": {"coordination": 6.4, "bond_A": 2.124, "bader_charge_e": 2.73}, "Gd": {"coordination": 7.4, "bond_A": 2.314, "bader_charge_e": 2.22}, "O": {"coordination": 3.2, "bond_A": 2.111, "bader_charge_e": -1.38}}, "mean_anion_shifts_from_fluorite_A": {"tetragonal_along_a": 0.302, "polar_along_c": 0.121, "antipolar_along_c": 0.114}}, "gap_eV": {"r²SCAN+rVV10": 4.67, "HSE06": 5.86}}}, "changes": {"from": "HfO2, stress-free", "the barrier to uniform reversal by the tetragonal structure, in meV per formula unit": {"r²SCAN+rVV10": -28.7, "r²SCAN": -31.6, "PBEsol": -25.6, "LDA": -22.3, "HSE06": -30.1, "methods_agree_on_the_sign": "yes"}, "the barrier to uniform reversal with the layers changing roles, in meV per formula unit": {"r²SCAN+rVV10": -10.3, "r²SCAN": -7.0, "PBEsol": -10.1, "HSE06": -4.7, "methods_agree_on_the_sign": "yes among these, but there is no value in LDA"}, "the barrier to uniform reversal across the cation planes, in meV per formula unit": {"r²SCAN+rVV10": -21.8, "r²SCAN": -22.7, "PBEsol": -24.2, "LDA": -24.7, "HSE06": -25.2, "methods_agree_on_the_sign": "yes"}, "the barrier on the lowest free path found, in meV per formula unit": {"methods_agree_on_the_sign": "yes among these, but there is no value in LDA", "note": "The two paths lead to different reversed states, by different routes, which the methods can rank differently."}, "the polarisation that reverses by the tetragonal structure, in μC/cm²": {"r²SCAN+rVV10": -6.0, "r²SCAN": -6.4, "PBEsol": -6.1, "LDA": -6.1, "methods_agree_on_the_sign": "yes"}, "the polarisation that reverses across the cation planes, in μC/cm²": {"r²SCAN+rVV10": 2.1, "r²SCAN": 2.5, "PBEsol": 2.2, "LDA": 2.0, "methods_agree_on_the_sign": "yes"}}, "r²SCAN+rVV10_structure_at_the_top_by_the_tetragonal_structure": {"cell_A": [[10.438, 0.0, 0.0], [0.0, 10.142, 0.0], [0.0, 0.0, 10.15]], "fractional_positions": {"Al": "0.0369 0.0431 0.0560", "Hf": "0.9937 0.0022 0.5265; 0.0064 0.2497 0.2701; 0.9992 0.2438 0.7783; 0.9825 0.5134 0.0272; 0.9830 0.5000 0.5183; 0.0060 0.7666 0.2587; 0.0199 0.7265 0.7687; 0.2598 0.0081 0.2778; 0.2559 0.0061 0.7817; 0.2471 0.2611 0.0191; 0.2294 0.2500 0.5306; 0.2628 0.5059 0.7789; 0.2473 0.7532 0.0207; 0.2333 0.7473 0.5240; 0.4929 0.0049 0.0326; 0.4791 0.0113 0.5303; 0.5088 0.2505 0.2788; 0.5071 0.2514 0.7784; 0.4972 0.5062 0.0264; 0.4826 0.5110 0.5208; 0.5008 0.7459 0.2797; 0.5102 0.7485 0.7737; 0.7491 0.9876 0.2730; 0.7379 0.0147 0.7644; 0.7463 0.2411 0.0250; 0.7461 0.2371 0.5096; 0.7506 0.5016 0.2752; 0.7385 0.4912 0.7524; 0.7416 0.7477 0.0316; 0.7556 0.7566 0.5326", "Gd": "0.2457 0.5071 0.2696", "O": "0.1577 0.1367 0.1486; 0.0978 0.1067 0.3894; 0.1385 0.1085 0.6491; 0.0940 0.1018 0.9013; 0.0923 0.3763 0.1226; 0.1486 0.3507 0.3817; 0.0692 0.3491 0.6208; 0.1667 0.3419 0.8576; 0.1309 0.6469 0.1392; 0.0879 0.6279 0.4021; 0.1416 0.6106 0.6492; 0.1184 0.5969 0.8960; 0.0904 0.8940 0.1246; 0.1642 0.8592 0.3699; 0.0831 0.8514 0.6192; 0.1590 0.8489 0.8661; 0.4032 0.1293 0.1609; 0.3478 0.1349 0.4114; 0.3870 0.1382 0.6617; 0.3521 0.1311 0.9104; 0.3509 0.3902 0.1148; 0.4127 0.3871 0.3788; 0.3262 0.3978 0.6178; 0.4114 0.3947 0.8726; 0.3970 0.6414 0.1407; 0.3567 0.6468 0.4035; 0.3913 0.6387 0.6524; 0.3635 0.6388 0.8974; 0.3389 0.8932 0.1269; 0.4142 0.8993 0.3759; 0.3324 0.8936 0.6270; 0.4154 0.8911 0.8795; 0.6541 0.1113 0.1455; 0.6015 0.1086 0.3976; 0.6351 0.1367 0.6446; 0.5976 0.1159 0.8965; 0.5918 0.3574 0.1278; 0.6616 0.3517 0.3757; 0.5833 0.3874 0.6450; 0.6632 0.3571 0.8798; 0.6435 0.6102 0.1352; 0.5926 0.5985 0.3764; 0.6393 0.6325 0.6343; 0.6146 0.6167 0.8857; 0.5929 0.8648 0.1384; 0.6597 0.8482 0.3844; 0.5938 0.8848 0.6418; 0.6780 0.8686 0.8874; 0.9100 0.1313 0.1307; 0.8527 0.1262 0.3835; 0.8876 0.1304 0.6369; 0.8449 0.1378 0.8796; 0.8402 0.3860 0.1210; 0.9056 0.3856 0.3694; 0.8262 0.3845 0.6131; 0.9114 0.4074 0.8649; 0.8889 0.6239 0.1678; 0.8348 0.6164 0.4179; 0.8906 0.6200 0.6598; 0.8862 0.6803 0.9154; 0.8460 0.8710 0.1441; 0.9026 0.8764 0.3964; 0.8495 0.8809 0.6615"}}, "notes_on_the_results": {"doubts": ["In LDA the band with the layers changing roles settled on another way than in r²SCAN+rVV10, so its top (53.1 meV per formula unit) isn't counted as this route's barrier.", "In LDA no saddle was found near the free path's top, so it has no value there."]}, "run_times": ["tighter r²SCAN+rVV10 relaxations of the phases in our DFT code, 15 runs (95 atoms): 59 to 209 s each on 8 vCPUs (AMD EPYC, Intel Xeon).", "one route's r²SCAN+rVV10 relaxations and elastic bands in our DFT code, with starts and steps from PET-MAD, 5 runs (95 atoms): 912 to 2,621 s each on 8 vCPUs (AMD EPYC, Intel Xeon).", "a search for paths with PET-MAD, and its r²SCAN+rVV10 saddles in our DFT code, 2 runs (95 atoms): 1,220 to 3,372 s each on 16 vCPUs (Intel Xeon).", "r²SCAN+rVV10 single points in our DFT code, with a search for lower electronic states and Bader charges (95 atoms): 3,614 s on 8 vCPUs (Intel Xeon).", "the phases, bands and saddle relaxed again in r²SCAN, in our DFT code, with steps from PET-MAD (95 atoms): 3,289 s on 8 vCPUs (AMD EPYC).", "tighter r²SCAN relaxations of the phases in our DFT code (95 atoms): 332 s on 8 vCPUs (Intel Xeon).", "r²SCAN single points in our DFT code, with a search for lower electronic states (95 atoms): 1,237 s on 8 vCPUs (Intel Xeon).", "the phases, bands and saddle relaxed again in PBEsol, in our DFT code, with steps from PET-MAD (95 atoms): 2,324 s on 8 vCPUs (Intel Xeon).", "tighter PBEsol relaxations of the phases in our DFT code (95 atoms): 380 s on 8 vCPUs (AMD EPYC).", "PBEsol single points in our DFT code, with a search for lower electronic states (95 atoms): 695 s on 8 vCPUs (Intel Xeon).", "the phases, bands and saddle relaxed again in LDA, in our DFT code, with steps from PET-MAD (95 atoms): 3,031 s on 8 vCPUs (Intel Xeon).", "tighter LDA relaxations of the phases in our DFT code (95 atoms): 267 s on 8 vCPUs (Intel Xeon).", "LDA single points in our DFT code, with a search for lower electronic states (95 atoms): 326 s on 8 vCPUs (AMD EPYC).", "HSE06 single points in our DFT code, with a search for lower electronic states, 2 runs (95 atoms): 83 to 121 s each on one H100.", "r²SCAN+rVV10 single points in our DFT code, with a search for lower electronic states and Berry phases (95 atoms): 3,832 s on 8 vCPUs (Intel Xeon).", "r²SCAN single points in our DFT code, with a search for lower electronic states and Berry phases (95 atoms): 2,754 s on 8 vCPUs (Intel Xeon).", "PBEsol single points in our DFT code, with a search for lower electronic states and Berry phases (95 atoms): 2,058 s on 8 vCPUs (Intel Xeon).", "LDA single points in our DFT code, with a search for lower electronic states and Berry phases (95 atoms): 1,700 s on 8 vCPUs (AMD EPYC).", "r²SCAN+rVV10 single points in our DFT code, with a search for lower electronic states, 3 runs (95 atoms): 271 to 384 s each on 8 vCPUs (Intel Xeon)."]}